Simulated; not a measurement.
{"formula": "HgZn2S3", "space_group": "Fdd2", "property": "point defect", "of": {"defect": "F on S's site", "site": ["S", "16b", 0.0161, 0.4207, 0.6224]}, "method": {"name": "HSE06 supercell at one k-point, with the atoms held where r²SCAN left them after a search in PBEsol, and corrected for its size", "program": "VASP 6.6.1, with our DFT code for the band gap and the permittivities, and pydefect 0.10.1 for the correction"}, "notes": ["VASP then ran HSE06 on three of the defect's structures and on the perfect cell, with the atoms held. Those are the states that were stable in r²SCAN or might become so, and the hybrid hasn't tested any other charge. The valence-band top is the perfect cell's highest level, moved by r²SCAN's step from its k-point to the true top, and the gap of 2.1 eV is HSE06's by our DFT code. These values leave out spin–orbit coupling, which hardly changes the ground state's gap.", "Only the nearest neighbours are listed, so longer bonds may be left out.", "The remaining notes are on the crystal's structure and ground state.", "The gap in r²SCAN is typically 20 to 30% too narrow, by our tests."], "values": {"host_band_gap_eV": 2.11, "stable_charges": [1, -1], "transition_levels": [{"charges": "+1/-1", "above_valence_band_eV": 1.67, "below_conduction_band_eV": 0.43}]}, "structure": {"cell": {"a": 7.88, "b": 23.652, "c": 11.056}, "sites": [["Hg", "16b", 0.0033, 0.1707, 0], ["Zn", "8a", 0, 0, 0.4993], ["Zn", "8a", 0, 0, 0.9994], ["Zn", "16b", 0.0003, 0.165, 0.4996], ["S", "16b", 0.0012, 0.2584, 0.1338], ["S", "16b", 0.0161, 0.4207, 0.6224], ["S", "16b", 0.0174, 0.0824, 0.617]], "relaxed_in": "r²SCAN", "starting_structure": "a calculated one from the Alexandria database"}, "ground_state": {"method": "r²SCAN", "program": "our DFT code", "energy_above_hull_meV_per_atom": 21, "magnetic_order": "none"}, "notes_on_the_results": {"notes": ["Charges from +1 to −1 were calculated, in a supercell of 72 atoms whose images lie 11.1 Å apart. There, at one mean-value k-point, away from Γ, VASP relaxed 14 defect structures with PBEsol, and then, with r²SCAN, the best at each charge that the defect held. A relaxation stops, often at its first step in the second functional, once it is predicted to gain under 4 meV more in the first or 8 meV in the second, and that gain is counted. One that runs out of steps may have up to 50 meV left. The size correction (after Kumagai and Oba) uses a static permittivity of 11.5 to 12.2 by axis. Of three sites it is on the one that is lowest at a charge of +1, by 0.23 and 0.45 eV in PBEsol. Its other charges were started only there, and on another site its levels may differ.", "As the Fermi level rises through the gap, the defect's charge goes from +1 to −1. (+1/−1) lies 1.67 eV above the valence-band top and 0.43 eV below the conduction-band bottom. It takes more than one electron at once (negative U), and there the charge 0 lies 0.41 eV higher by a hydrogen-like estimate.", "Counting from the valence-band top, the study from r²SCAN's energies, in the same gap, has (+1/−1) at 1.51 eV.", "At a charge of +1, it has 2 Zn at 2.03 Å, where S had 2 Zn at 2.32 Å and 2 Hg at 2.55 Å (of which 2 Hg are now 3.12 to 3.34 Å away), and lies 0.4 Å off the site. At a charge of −1, it has 2 Zn at 1.99 Å, where S had 2 Zn at 2.32 Å and 2 Hg at 2.55 Å (of which 2 Hg are now 2.87 to 2.94 Å away), and lies 1.2 Å off the site, and 2 Hg atoms have moved 0.7 Å towards the defect's site."], "on_the_method": {"known_error": "Twenty donors' levels were 0.13 eV from measured ones on average, but the eight deeper than 0.1 eV were 0.3 off and the worst 1.2."}}, "run_times": {"this_property": ["Our DFT code, r²SCAN single point (24 atoms, 25 k-points): 24 s on 4 vCPUs (AMD EPYC).", "Our DFT code, HSE06 single point (24 atoms, 32 k-points): 2.3 min on 32 vCPUs (AMD EPYC).", "Our DFT code, r²SCAN single point with band energies (24 atoms, 48 k-points, bands at 4 k-points): 37 s on 4 vCPUs (AMD EPYC).", "Our DFT code, r²SCAN DFPT Γ-point phonons, permittivity and Born charges with their ground state (24 atoms, 48 k-points, further k-points of its own for the field's response): 6.1 min on 16 vCPUs (AMD EPYC).", "pydefect, finite-size charge corrections, 15 runs: 2 to 4 s each on 4 vCPUs, summing to 37 s.", "Its runs, timed or not, include those on the perfect crystal, and the semilocal search for the defect's structures."]}}